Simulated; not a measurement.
{"formula": "TaCo6Ga5", "space_group": "Cmmm", "property": "relaxed structure and formation energy", "method": {"name": "r²SCAN", "program": "dft", "known_error": "On magnetic metals in our tests, it missed measured formation enthalpies by 0.08 eV per atom and volumes by 2% on average. Its competing phases and elements may have used any of our builds. Put on one zero, their energies agreed within 0.13 meV per atom in nine of ten, but about one magnetic run in fifty ended in another state."}, "notes": ["The values with spin–orbit coupling rest on a further run, with no atom moved and the spins started along c. All the others leave it out.", "The hull is built from a list of measured and predicted phases of these elements, in the same method. Most of those were relaxed by a learned potential and then loosely by DFT, which in a few left the potential's cell as it was.", "In our tests the cohesive energies of 22 transition metals missed by 0.4 eV per atom on average, and a compound carries its elements' errors in proportion.", "The states at the Fermi level are averaged over about 0.1 eV.", "A label such as Co1 counts that element's sites, in the structure's order.", "The formation energy is relative to bcc Ta, ferromagnetic fcc Co (lower in r²SCAN than its usual form) and α-Ga.", "Our list of phases has no other structure of this formula, so none was compared.", "r²SCAN puts the magnetic metals Cr, Fe and Co too low in energy beside many of their compounds, so one that has been made can seem unstable, most of all where that element is among its competing phases. In our tests, the formation energies of CoSb, Co₂P, Zr₂Co, HfCo₂, FeGe, FeSi and Cr₃Si lay about 0.1 to 0.2 eV per atom above measured ones, but those of Pt's alloys with Cr or Fe (CrPt₃, FePt, FePt₃ and Fe₃Pt) lay about as far below.", "r²SCAN can give a metal moments that are too large, or that the real one lacks, and can choose the wrong order."], "values": {"formation_energy_eV_per_atom": -0.227, "energy_above_hull_meV_per_atom": 22, "cohesive_energy_eV_per_atom": 4.44, "band_gap_eV": 0.0, "states_at_fermi_level_per_eV_per_atom": 0.31, "unenhanced_sommerfeld_coefficient_mJ_per_K2_per_mol_of_atoms": 0.73, "density_g_per_cm3": 10.04, "volume_Å3_per_atom": 12.17, "magnetic_order": "antiferromagnetic", "kind_of_order_is_decided_in_this_method": true, "net_moment_μB_per_formula_unit": 0.0, "formation_energy_with_spin_orbit_eV_per_atom": -0.228, "band_gap_with_spin_orbit_eV": 0.0, "states_at_fermi_level_with_spin_orbit_per_eV_per_atom": 0.31, "dimensions_of_bonding": 3, "is_polar": false, "nearest_neighbours_Å": {"Co–Ga": 2.49, "Ta–Co": 2.53}, "neighbours": {"Ta": "8 Co at 2.53 Å and 6 Ga (2 at 2.83 and 4 at 2.92 Å)", "Co1": "6 Ga (4 at 2.49 and 2 at 2.52 Å), 2 Ta at 2.53 Å and 6 Co (1 at 2.76, 1 at 2.91 and 4 at 2.94 Å)", "Co2": "7 Ga at 2.49 to 2.52 Å, 1 Ta at 2.53 Å and 6 Co at 2.81 to 2.94 Å", "Ga1": "8 Co (4 at 2.49 and 4 at 2.52 Å), 2 Ta at 2.83 Å and 4 Ga at 2.93 Å", "Ga2": "8 Co (2 at 2.51 and 6 at 2.52 Å), 4 Ga (2 at 2.83 and 2 at 2.95 Å) and 2 Ta at 2.92 Å", "Ga3": "8 Co (4 at 2.49 and 4 at 2.50 Å) and 6 Ga (2 at 2.83 and 4 at 2.93 Å)"}, "lowest_mixture_of_other_formulas": [{"formula": "CoGa", "space_group": "Pm-3m", "share_of_atoms": 0.667, "formation_energy_eV_per_atom": -0.189, "structure_is_from": "the Materials Project"}, {"formula": "Co2TaGa", "space_group": "Fm-3m", "share_of_atoms": 0.333, "formation_energy_eV_per_atom": -0.37, "structure_is_from": "the Materials Project"}], "energy_above_that_mixture_meV_per_atom": 22}, "structure": {"cell": {"a": 4.142, "b": 12.447, "c": 5.666}, "sites": [["Ta", "2a", 0, 0, 0], ["Co", "4l", 0, 0.5, 0.2568], ["Co", "8n", 0, 0.1681, 0.252], ["Ga", "2d", 0, 0, 0.5], ["Ga", "4i", 0, 0.3344, 0], ["Ga", "4j", 0, 0.3334, 0.5]], "relaxed_in": "r²SCAN", "before_relaxation": {"source": "a calculated one from the Alexandria database", "space_group": "Cmmm", "cell": {"a": 4.006, "b": 11.989, "c": 6.181}, "sites": [["Ta", "2a", 0, 0, 0], ["Co", "4l", 0, 0.5, 0.2555], ["Co", "8n", 0, 0.1682, 0.252], ["Ga", "2d", 0, 0, 0.5], ["Ga", "4i", 0, 0.3331, 0], ["Ga", "4j", 0, 0.3344, 0.5]]}}, "notes_on_the_results": {"notes": ["DFT reaches this structure both by itself and after a learned potential has taken the relaxation's first steps. No distortion of lower symmetry was looked for, except any that an order of spins or orbitals brings, so the crystal may be unstable against one.", "The relaxed crystal is itself among the listed phases, one from Alexandria."]}, "run_times": {"relaxation_and_ground_state": ["The learned potential PET-OMat, first guess at the structure, which DFT may not use (12 atoms): 8 s on 4 vCPUs (AMD EPYC).", "r²SCAN single point, 3 runs (12 atoms): from 15 s (320 k-points, light settings) to 19 s (72 k-points, spin-polarised) on 4 vCPUs (Intel Xeon), summing to 51 s.", "r²SCAN single point, 39 runs (spin-polarised): from 8 s (12 atoms, 320 k-points, light settings) to 57 s (24 atoms, 288 k-points) on 16 vCPUs, summing to 16 min.", "r²SCAN relaxation, 5 runs (spin-polarised): from 5 s (12 atoms, 120 k-points, 2 steps) to 56 s (24 atoms, 150 k-points, 6 steps) on 16 vCPUs (AMD EPYC), summing to 1.9 min.", "r²SCAN single point, 5 runs (24 atoms, spin-polarised, light settings): from 47 s (160 k-points) to 7.6 min (192 k-points) on 16 vCPUs (AMD EPYC), summing to 13 min.", "r²SCAN single point with band energies (12 atoms, 576 k-points, bands at 256 k-points, spin-polarised): 53 s on 16 vCPUs (AMD EPYC).", "r²SCAN single point with density of states (12 atoms, 144 k-points, 1,152-point k-mesh for the density of states, spin-polarised): 26 s on 16 vCPUs (AMD EPYC).", "r²SCAN+SOC single point with density of states (12 atoms, 144 k-points, 1,152-point k-mesh for the density of states): 70 s on 16 vCPUs (AMD EPYC).", "Together these used 9.1 vCPU-hours."]}}